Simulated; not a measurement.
{"formula": "La3AsO3", "space_group": "C2/m", "property": "spin–orbit splittings at the band edges", "method": {"name": "r²SCAN with spin–orbit coupling", "program": "dft", "known_error": "In our tests on 11 semiconductors with no atom heavier than tellurium, r²SCAN's split-off energies were typically 5% under the measured ones (in Carrier and Wei, arXiv:cond-mat/0403409), while its gaps are usually too narrow, and its spin splittings have had only one test against measurement (Sakano et al., arXiv:1205.3005)."}, "notes": ["The bands, and so the gap, were made self-consistent with spin–orbit coupling, with no atom moved.", "The crystal has an inversion, which with time reversal keeps every level twofold, so no band's spins are split.", "Coordinates of k are in the reciprocal axes of the conventional cell.", "The remaining notes are on the crystal's structure and ground state.", "The gap in r²SCAN is typically 20 to 30% too narrow, by our tests."], "values": {"r²SCAN_gap_without_the_coupling_eV": 1.31, "r²SCAN_gap_with_the_coupling_eV": 1.31, "valence_top_at": "Γ", "conduction_bottom_at": "zone-boundary point k = (1, 0, 0)", "valence_spin_splitting_meV": 0, "valence_spin_splitting_coefficient_α_eV_Å": 0, "conduction_spin_splitting_meV": 0, "conduction_spin_splitting_coefficient_α_eV_Å": 0}, "structure": {"cell": {"a": 13.771, "b": 4.002, "c": 12.224, "beta": 118.62}, "sites": [["La", "4i", 0.1158, 0, 0.4491], ["La", "4i", 0.1271, 0, 0.8874], ["La", "4i", 0.3405, 0, 0.7902], ["As", "4i", 0.3749, 0, 0.317], ["O", "4i", 0.0657, 0, 0.2082], ["O", "4i", 0.3114, 0, 0.587], ["O", "4i", 0.3384, 0, 0.9902]], "relaxed_in": "r²SCAN", "starting_structure": "a calculated one from the Open Quantum Materials Database"}, "ground_state": {"method": "r²SCAN", "program": "dft", "energy_above_hull_meV_per_atom": 26, "magnetic_order": "none"}, "notes_on_the_results": {"notes": ["Without the coupling, neither edge is a threefold level that lies clear of the other bands, so no split-off energy is given."]}, "run_times": {"this_property": ["r²SCAN+SOC single point with band energies (14 atoms, 36 k-points, with a search for the band edges over many further k-points): 25 s on 16 vCPUs (AMD EPYC)."]}}